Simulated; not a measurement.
{"formula": "Tl3CaCd2F9", "space_group": "P-3m1", "property": "band gap", "method": {"name": "HSE06, without phonons or spin–orbit coupling, but for the values that name the coupling", "program": "dft", "known_error": "In our tests on ten halides of Tl or Pb, HSE06 without spin–orbit coupling missed the measured gap by 0.3 eV on average, either way."}, "notes": ["The change that spin–orbit coupling makes to the gap is from HSE06 made self-consistent with it.", "In our tests on five halides of Tl or Pb, HSE06's gap with the coupling was 0.4 to 1.0 eV narrower than the measured one."], "values": {"band_gap_eV": 5.46, "gap_type": "indirect", "valence_top_at": "M", "conduction_bottom_at": "L", "least_direct_gap_eV": 5.5, "least_direct_gap_at": "L", "band_gap_with_spin_orbit_eV": 5.29, "least_direct_gap_with_spin_orbit_eV": 5.33}, "structure": {"cell": {"a": 6.248, "c": 7.674}, "sites": [["Tl", "1a", 0, 0, 0], ["Tl", "2d", "1/3", "2/3", 0.3126], ["Ca", "1b", 0, 0, 0.5], ["Cd", "2d", "1/3", "2/3", 0.83], ["F", "3e", 0.5, 0, 0], ["F", "6i", 0.1646, 0.8354, 0.6718]], "relaxed_in": "r²SCAN", "starting_structure": "a calculated one from the Alexandria database"}, "ground_state": {"method": "r²SCAN", "program": "dft", "energy_above_hull_meV_per_atom": 19, "band_gap_eV": 4.67, "band_gap_with_spin_orbit_eV": 4.48, "magnetic_order": "none"}, "run_times": {"this_property": ["HSE06 single point with band energies (15 atoms, 18 k-points, bands at 2 k-points): 13 s on 16 vCPUs (Intel Xeon).", "HSE06+SOC single point with band energies (15 atoms, 18 k-points, bands at 2 k-points): 70 s on 16 vCPUs (AMD EPYC).", "Together these used 22 vCPU-minutes."]}}